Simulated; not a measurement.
{"formula": "ScZr2Zn", "space_group": "Immm", "property": "optical response and colour of a metal", "method": {"name": "r²SCAN", "program": "dft", "known_error": "In our tests on 21 metals, its reflectance near 633 nm missed the measured one by 4 percentage points in the median, but by 19 to 28 in copper, TiN and AuAl₂, and in an earlier test by 38 in VN."}, "notes": ["The spectrum is that of independent particles, without local fields or spin–orbit coupling. The free electrons' damping isn't calculated, but taken as 0.1 eV. The transitions between bands are smeared by 0.1 eV, and their lifetimes, which would smooth peaks and dips, are left out.", "A reflectance is a flat surface's at normal incidence, and the colour is that of its mirror reflection in daylight. They and ε are means over polarisations. The film is free-standing and has that mean ε, and the sunlight is AM1.5G. The sphere is far smaller than the wavelength, and a value for a range is a mean over photon energy.", "The lowest plasmon is taken as the first energy at which ε₁ rises through zero with an ε₂ under 2, or under 5 if that zero is sharp. The strongest peak of energy loss can lie far higher."], "structure": {"cell": {"a": 3.345, "b": 4.845, "c": 10.493}, "sites": [["Sc", "2a", 0, 0, 0], ["Zr", "4j", 0.5, 0, 0.2832], ["Zn", "2c", 0.5, 0.5, 0]], "relaxed_in": "r²SCAN", "starting_structure": "a calculated one from the Alexandria database"}, "values": {"unscreened_plasma_energy_of_free_electrons_eV": 3.73, "least_unscreened_plasma_energy_over_polarisations_eV": 2.99, "polarisation_of_plasmon_and_onset": "along a", "lowest_plasmon_eV": 6.03, "interband_onset_eV": null, "reflectance_percent": {"450 nm": 58, "550 nm": 56, "633 nm": 57, "650 nm": 58}, "permittivity_at_633_nm": {"ε1": -1.3, "ε2": 23}, "interband_ε2": {"0.5 eV": 70, "0.75 eV": 34, "1 eV": 28, "1.25 eV": 31, "1.5 eV": 30, "2 eV": 22, "3 eV": 16, "5 eV": 5.5}, "plasmonic_quality_−ε1/ε2_at_633_nm": 0.06, "colour_CIELAB": {"L*": 80, "a*": 0, "b*": -1, "C*": 1}, "sunlight_absorbed_by_an_opaque_piece_percent": 40, "daylight_through_a_10_nm_film_percent": 20, "width_of_hyperbolic_range_eV": 0.0, "absorption_of_a_small_sphere_in_water_um2_per_um3": {"400 to 700 nm": 14, "700 to 1350 nm": 4.8}, "mean_interband_ε2_from_800_to_2500_nm": 35}, "ground_state": {"method": "r²SCAN", "program": "dft", "energy_above_hull_meV_per_atom": 79, "magnetic_order": "none"}, "notes_on_the_results": {"notes": ["The free electrons' plasma energy is 3.73 eV (4.4 along a, 3.7 along b and 3.0 along c). The plasmon is given for light polarised along a, where the crystal conducts best. That polarisation's ε₁ first rises through zero at 0.87 eV, but with an ε₂ of 25 that is too damped to count as a plasmon. The lowest zero that is sharp, or has little loss, is the plasmon at 6.03 eV. By axis, the lowest plasmons are: 6.03 eV (a zero at 0.87 eV is too damped) along a, none under 8 eV (a zero at 1.04 eV is too damped) along b and none under 8 eV (a zero at 0.95 eV is too damped) along c.", "Up to 8 eV, the mean ε₂ of the transitions between bands has a local peak of 5.0 at 6.4 eV. For light polarised along a, the ε₂ of the transitions between bands is already over 1 at 0.3 eV, the lowest energy that is looked at, so no onset is given. A clear window, in which it stays under 1 just above the plasmon, is looked for only where the plasmon lies under 5 eV.", "At 633 nm, by axis, ε is −3.3 + 24i along a, 3.7 + 26i along b and −4.3 + 19i along c. Depending on the polarisation, it reflects 59% along a, 56% along b and 57% along c, a contrast of 4 points by the unrounded values.", "The absorption of a small sphere of it in water has no strong, clear peak between 0.5 and 5 eV, but rises to 94 μm² per μm³ by 5 eV. The sphere's plasmon needs ε₁ near −3.5 and a small ε₂.", "From 1.49 eV to 2.20 eV, ε₁ is negative for one polarisation and positive for another, and that is the widest of several such stretches. But to count as hyperbolic it has to be larger in size than ε₂ in both, and no such range is 0.05 eV wide. Within that stretch it comes nearest at 1.96 eV, where ε is −3.3 + 24i along a, 3.7 + 26i along b and −4.3 + 19i along c."]}, "run_times": {"this_property": ["r²SCAN single point with independent-particle optics (4 atoms, 960 k-points, 480-point k-mesh for the optics, 65 bands, k·p interpolation between the k-points): 32 s on 4 vCPUs (Intel Xeon)."]}}